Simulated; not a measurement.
{"formula": "LiNi4Cd", "space_group": "F-43m", "property": "Bader charges", "method": {"name": "r²SCAN, with Bader's analysis of the density", "program": "our DFT code", "known_error": "In our tests on over 100 crystals, our DFT code's and VASP's mean charges of an element differed by 0.01 e in the median, and by about 0.3 e at most, in perchlorates, where our DFT code's match a calculation with all the electrons."}, "notes": ["A Bader charge is not an oxidation state: in a salt it's usually smaller, and in an alloy it also counts how the atoms share the space.", "Our own script averages the atoms' charges, and gives any maximum of the density on a bond between two like atoms of a non-metal or metalloid to those atoms.", "Electrons between the atoms, as in an electride, count as an atom's unless the density has a maximum there."], "caution": "The crystal's structure or ground state is in some doubt; see the notes after the results.", "structure": {"cell": {"a": 6.716}, "sites": [["Li", "4a", 0, 0, 0], ["Ni", "16e", 0.6253, 0.6253, 0.6253], ["Cd", "4c", 0.25, 0.25, 0.25]], "relaxed_in": "r²SCAN", "starting_structure": "a calculated one from the Alexandria database"}, "values": {"mean_charges_e": {"Li": 0.87, "Ni": -0.28, "Cd": 0.26}, "mean_basin_volumes_Å3": {"Li": 3.3, "Ni": 13.8, "Cd": 17.3}}, "ground_state": {"method": "r²SCAN", "program": "our DFT code", "energy_above_hull_meV_per_atom": 86, "magnetic_order": "ferromagnetic"}, "notes_on_the_results": {"notes": ["The remaining notes are on the crystal's structure and ground state.", "DFT often gives a metal weak moments that the real one lacks, so this one's may not be real."]}, "run_times": {"this_property": ["Our DFT code, r²SCAN single point with Bader charges (6 atoms, 11×11×11 k-mesh, spin-polarised): 26 s on 4 vCPUs (AMD EPYC)."]}}